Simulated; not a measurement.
{"formula": "FeSbSe", "space_group": "P2_1/c", "property": "phonon spectrum", "method": {"name": "harmonic phonons by finite displacements in r²SCAN", "program": "The DFT code for the forces and phonopy 4.13 for the interpolation, with our own scripts for the force constants and sums", "known_error": "In our tests of r²SCAN on insulators without moments, the highest optical frequency at Γ, without any longitudinal shift, was typically 1.3% from the measured one (91 crystals) and the entropy at 298 K 1.2% (62), with nine in ten within about 6 and 4%, but one soft polar mode was 30% too low."}, "notes": ["The force constants are from frozen waves at 8 distinct wavevectors, on a superlattice that is at least 12 Å across.", "The LO–TO splitting is from Born charges and ε∞ found by perturbation theory with r²SCAN.", "The optical frequencies at Γ are without the shift of the longitudinal modes.", "The sums over the modes are given whether or not the crystal survives to each temperature, and leave out anharmonicity and thermal expansion.", "An instability between the calculated wavevectors could be missed, as could a weak one to a uniform strain.", "The Debye temperature is that of a Debye spectrum with the same mean frequency, and can lie far from the usual one, which rests on the sound waves.", "The dispersion's lines are in the reciprocal axes of the conventional cell, and run from Γ up to the wave that doubles the primitive cell. A point with * is interpolated, which is least sure for the lowest branches, and can make a real mode imaginary. At ζ = 0 the longitudinal modes have their shift for that direction.", "Wavevectors q are in the reciprocal axes of the conventional cell.", "The values leave out spin–orbit coupling."], "caution": "The crystal's structure or ground state is in some doubt; see the notes after the results.", "values": {"has_imaginary_modes": false, "highest_frequency_cm-1": 348, "optical_frequencies_at_gamma_cm-1": [98, 102, 129, 132, 134, 135, 142, 148, 160, 169, 172, 177, 184, 188, 195, 201, 211, 214, 222, 223, 242, 249, 252, 255, 258, 263, 268, 282, 283, 304, 304, 310, 321], "highest_longitudinal_frequency_at_gamma_cm-1": 348, "frequencies_at_zone_boundary_cm-1": {"q = (1/2, 0, 0)": [74, 82, 84, 87, 125, 129, 139, 141, 144, 146, 150, 151, 154, 167, 168, 171, 174, 187, 198, 205, 215, 224, 225, 235, 258, 258, 267, 269, 271, 281, 287, 292, 294, 312, 323, 333], "q = (0, 0, 1/2)": [79, 79, 86, 86, 127, 127, 135, 135, 141, 141, 153, 153, 171, 171, 176, 176, 180, 180, 194, 194, 214, 214, 233, 233, 260, 260, 265, 265, 276, 276, 286, 286, 308, 308, 327, 327], "q = (0, 1/2, 0)": [81, 81, 91, 91, 116, 116, 134, 134, 140, 140, 152, 152, 155, 155, 167, 167, 189, 189, 208, 208, 212, 212, 235, 235, 252, 252, 262, 262, 276, 276, 290, 290, 302, 302, 324, 324], "q = (1/2, 0, 1/2)": [98, 98, 102, 102, 121, 121, 130, 130, 139, 139, 152, 152, 166, 166, 180, 180, 183, 183, 190, 190, 212, 212, 236, 236, 256, 256, 265, 265, 272, 272, 283, 283, 306, 306, 335, 335], "q = (0, 1/2, 1/2)": [102, 102, 110, 110, 119, 119, 128, 128, 143, 143, 149, 149, 164, 164, 176, 176, 186, 186, 200, 200, 200, 200, 232, 232, 263, 263, 271, 271, 283, 283, 284, 284, 308, 308, 325, 325], "q = (1/2, 1/2, 0)": [103, 103, 110, 110, 122, 122, 127, 127, 139, 139, 146, 146, 169, 169, 175, 175, 178, 178, 195, 195, 208, 208, 234, 234, 264, 264, 270, 270, 283, 283, 293, 293, 297, 297, 327, 327], "q = (1/2, 1/2, 1/2)": [104, 104, 110, 110, 116, 116, 122, 122, 136, 136, 160, 160, 166, 166, 183, 183, 189, 189, 201, 201, 204, 204, 230, 230, 254, 254, 269, 269, 274, 274, 282, 282, 309, 309, 329, 329]}, "dispersion_cm-1": {"(ζ, 0, 0)": {"ζ = 0": [0, 0, 0, 98, 102, 129, 132, 134, 135, 142, 148, 160, 169, 172, 177, 184, 188, 195, 205, 211, 214, 222, 223, 242, 249, 252, 256, 258, 263, 282, 283, 291, 304, 304, 321, 339], "ζ = 1/4*": [43, 48, 79, 97, 103, 126, 129, 135, 140, 145, 150, 156, 167, 169, 172, 182, 187, 191, 200, 206, 213, 223, 224, 237, 255, 256, 258, 263, 267, 281, 285, 292, 299, 308, 322, 336], "ζ = 1/2": [74, 82, 84, 87, 125, 129, 139, 141, 144, 146, 150, 151, 154, 167, 168, 171, 174, 187, 198, 205, 215, 224, 225, 235, 258, 258, 267, 269, 271, 281, 287, 292, 294, 312, 323, 333]}, "(0, ζ, 0)": {"ζ = 0": [0, 0, 0, 98, 102, 129, 134, 134, 135, 142, 148, 160, 169, 172, 179, 184, 188, 196, 201, 211, 214, 222, 223, 242, 249, 255, 258, 263, 268, 271, 282, 283, 304, 304, 310, 342], "ζ = 1/4*": [42, 51, 76, 104, 109, 113, 124, 135, 141, 146, 149, 156, 160, 166, 173, 180, 193, 200, 203, 206, 208, 217, 230, 239, 251, 254, 258, 265, 272, 273, 285, 287, 303, 303, 313, 337], "ζ = 1/2": [81, 81, 91, 91, 116, 116, 134, 134, 140, 140, 152, 152, 155, 155, 167, 167, 189, 189, 208, 208, 212, 212, 235, 235, 252, 252, 262, 262, 276, 276, 290, 290, 302, 302, 324, 324]}, "(0, 0, ζ)": {"ζ = 0": [0, 0, 0, 98, 102, 129, 132, 134, 135, 142, 148, 160, 172, 175, 177, 184, 188, 195, 201, 211, 214, 222, 223, 242, 249, 252, 255, 258, 263, 282, 283, 297, 304, 304, 321, 336], "ζ = 1/4*": [45, 48, 79, 98, 100, 124, 133, 133, 142, 144, 151, 152, 168, 176, 178, 184, 188, 194, 195, 200, 210, 222, 227, 236, 255, 259, 261, 262, 265, 280, 282, 299, 302, 306, 324, 333], "ζ = 1/2": [79, 79, 86, 86, 127, 127, 135, 135, 141, 141, 153, 153, 171, 171, 176, 176, 180, 180, 194, 194, 214, 214, 233, 233, 260, 260, 265, 265, 276, 276, 286, 286, 308, 308, 327, 327]}}, "density_of_states": {"bin_width_cm-1": 20, "percent_of_modes": [0, 0, 1, 2, 4, 8, 10, 9, 11, 9, 8, 6, 3, 12, 7, 5, 5, 0]}, "mean_frequency_cm-1": 201, "mean_frequency_by_element_cm-1": {"Fe": 261, "Sb": 145, "Se": 197}, "debye_temperature_of_the_mean_frequency_K": 385, "widest_gap_cm-1": 7, "branch_groups": [{"branches": 24, "range_cm-1": [0, 242], "kinetic_energy_percent": {"Sb": 48, "Se": 42, "Fe": 10}}, {"branches": 12, "range_cm-1": [249, 348], "kinetic_energy_percent": {"Fe": 80, "Se": 17}}], "zero_point_energy_meV_per_atom": 37.3, "vibrational_free_energy_meV_per_atom": {"50 K": 37, "100 K": 35, "200 K": 20, "298 K": -5, "600 K": -123, "1000 K": -339}, "vibrational_entropy_J_per_K_mol_atoms": {"50 K": 1.7, "100 K": 7.8, "200 K": 19.9, "298 K": 28.7, "600 K": 45.3, "1000 K": 57.9}, "isochoric_heat_capacity_J_per_K_mol_atoms": {"50 K": 4.6, "100 K": 13.4, "200 K": 20.8, "298 K": 22.9, "600 K": 24.4, "1000 K": 24.7}, "isochoric_specific_heat_at_298_K_J_per_g_K": 0.268, "mean_on_site_force_constant_N_per_m": {"Fe": 235, "Sb": 165, "Se": 195}, "rms_displacement_along_one_axis_at_298_K_Å": {"Fe": 0.057, "Sb": 0.063, "Se": 0.061}, "rms_displacement_along_one_axis_at_0_K_Å": {"Fe": 0.036, "Sb": 0.033, "Se": 0.035}, "rms_displacement_by_axis_at_298_K_Å": {"Fe": {"a": 0.057, "b": 0.057, "c": 0.057}, "Sb": {"a": 0.064, "b": 0.062, "c": 0.064}, "Se": {"a": 0.061, "b": 0.06, "c": 0.06}}}, "structure": {"cell": {"a": 6.205, "b": 6.099, "c": 6.211, "beta": 113.35}, "sites": [["Fe", "4e", 0.2096, 0.0089, 0.202], ["Sb", "4e", 0.3569, 0.638, 0.1248], ["Se", "4e", 0.1461, 0.1376, 0.8278]], "relaxed_in": "r²SCAN", "starting_structure": "a calculated one from the Materials Project"}, "ground_state": {"method": "r²SCAN", "program": "dft", "energy_above_hull_meV_per_atom": 137, "magnetic_order": "none"}, "notes_on_the_results": {"notes": ["The zone's boundary is listed only where a wave doubles the cell. The softest mode there has 44% of its kinetic energy on Sb, 38% on Se and 18% on Fe, and moves the atoms mostly along c. Se moves furthest.", "The remaining notes are on the crystal's structure and ground state.", "Without spin–orbit coupling, a narrow gap in r²SCAN of a compound of Sb, Te, Hg or Tl can be too wide as well as too narrow."]}, "run_times": {"this_property": ["r²SCAN single point, 82 runs: from 16 s (12 atoms, 256 k-points) to 3.5 min (24 atoms, 128 k-points) on 16 vCPUs, summing to 96 min.", "r²SCAN DFPT permittivity and Born charges with their ground state (12 atoms, 180 k-points, further k-points of its own for the field's response): 64 s on 16 vCPUs (AMD EPYC).", "phonopy, phonon spectrum and thermal properties from given force constants (12 atoms): 3 s on 4 vCPUs (AMD EPYC).", "phonopy, phonon density of states from given force constants (12 atoms): 2 s on 4 vCPUs (AMD EPYC).", "phonopy, phonon dispersion from given force constants (12 atoms): 1 s on 4 vCPUs (AMD EPYC).", "Together these used 26 vCPU-hours."]}}